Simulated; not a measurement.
{"formula": "Ru2MnGe", "space_group": "Fm-3m", "property": "relaxed structure and ground state", "method": {"name": "BEEF-vdW", "program": "VASP 6.6.1", "in_general": "The crystal is relaxed with density functional theory in VASP, a plane-wave PAW code, using BEEF-vdW, a nonlocal van der Waals functional that was trained on molecules, solids and surfaces, with spin. DFT starts from a learned potential's guess (PET-MAD or PET-OMat) where that lies near the starting structure, and from the starting structure too where the guess goes far. A few collinear magnetic orders are tried wherever a moment survives, and the relaxation keeps the starting symmetry unless such an order lowers it. All this is at 0 K, for perfectly ordered crystals, without zero-point energy, spin–orbit coupling or a Hubbard U. VASP gives the energies, forces and stresses, and our own optimiser moves the atoms and the cell, with the stress corrected for the finite cutoff."}, "values": {"volume_Å3_per_atom": 13.65, "density_g_per_cm3": 10.02, "formation_energy_eV_per_atom": -0.286, "band_gap_eV": 0.0, "magnetic_order": "antiferromagnetic", "net_spin_moment_μB_per_formula_unit": 0.0, "largest_atomic_spin_moment_μB": 3.13}, "structure": {"cell": {"a": 6.023}, "sites": [["Ru", "8c", 0.25, 0.25, 0.25], ["Mn", "4a", 0, 0, 0], ["Ge", "4b", 0.5, 0.5, 0.5]], "relaxed_in": "BEEF-vdW", "starting_structure": "a calculated one from the Materials Cloud three-dimensional crystals database, as copied in the data set Massive Atomic Diversity", "before_relaxation": {"space_group": "Fm-3m", "cell": {"a": 5.924}, "sites": [["Ru", "8c", 0.25, 0.25, 0.25], ["Mn", "4a", 0, 0, 0], ["Ge", "4b", 0.5, 0.5, 0.5]]}}, "notes_on_the_results": {"notes": ["Relaxed Ru₂MnGe: space group Fm-3m, 4 atoms in the primitive cell, 13.65 Å³ per atom, 10.02 g/cm³", "Neighbours: Ru has 4 Ge at 2.61 Å, 4 Mn at 2.61 Å and 6 Ru at 3.01 Å. Mn has 8 Ru at 2.61 Å and 6 Ge at 3.01 Å. Ge has 8 Ru at 2.61 Å and 6 Mn at 3.01 Å.", "Formation energy: −0.286 eV per atom, from hcp Ru (space group P6_3/mmc), α-Mn (space group I-43m, taken as ferrimagnetic, unlike the real metal) and Ge (space group Fd-3m).", "Magnetism: antiferromagnetic, with no net moment. Spins are opposed in half of the Mn–Mn pairs at 4.26 Å and in all at 6.02 Å. The spins form alternating (111) layers, 3.5 Å apart. The moments within atomic spheres, whose radii are about 0.4 of each atom's shortest bond and so grow with it, are Ru ±0.07, Mn ±3.13 μB.", "This is the lowest state found from four collinear starts. On the structure relaxed from parallel spins, rougher runs with fewer k-points give the states these energies in meV per Mn, by the share of Mn–Mn pairs that are opposed: this order (half at 4.26 Å and all at 6.02 Å), −47; parallel, 0; 2/3 at 4.26 Å and none at 6.02 Å, +38; 2/3 at 4.26 Å and 1/3 at 6.02 Å, +57. With each relaxed and with the full k-points, this state lies 45 meV per Mn below parallel spins.", "Band gap (BEEF-vdW): none, so it is a metal. The density of states at the Fermi level, averaged over about 0.1 eV, is 0.63 per eV per atom."]}, "run_times": {"this_calculation": ["VASP, BEEF-vdW single point, 7 runs (spin-polarised): from 24 s (4 atoms, 8×8×8 k-mesh, light settings) to 5.5 min (8 atoms, 500 k-points) on 16 vCPUs, summing to 14 min.", "VASP, BEEF-vdW single point (16 atoms, 128 k-points, spin-polarised, light settings): 3.5 min on 32 vCPUs (AMD EPYC).", "The learned potential PET-OMat, finite-difference Hessian to precondition DFT's relaxation, 4 runs: from 10 s (4 atoms) to 12 s (8 atoms) on 4 vCPUs (AMD EPYC), summing to 43 s.", "VASP, BEEF-vdW relaxation, 4 runs (spin-polarised): from 72 s (4 atoms, 7×7×7 k-mesh, 2 steps) to 15 min (8 atoms, 500 k-points, 3 steps) on 16 vCPUs (AMD EPYC), summing to 27 min.", "VASP, BEEF-vdW single point with band energies (8 atoms, 500 k-points, bands at 150 k-points, spin-polarised): 9.9 min on 16 vCPUs (AMD EPYC).", "Together these used 15 vCPU-hours."]}}